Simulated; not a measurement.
{"formula": "Ba2Sb", "space_group": "I4/mmm", "property": "orbital make-up of the electronic states", "method": {"name": "r²SCAN+rVV10, with Löwdin's projections of the states", "program": "our DFT code", "known_error": "In our tests on 61 crystals, our DFT code and VASP agreed within 0.05 eV on a centre and 1 point on a share nine times in ten, but another choice of orbitals often changes a share by 10 to 60% of itself, and typically moves a centre by 0.1 eV, or by 0.3 for an early metal's d and 0.7 for a metal's p."}, "notes": ["Our DFT code projects the states on free atoms' orbitals, made orthogonal by Löwdin's method, and our own script averages over energy, so counts and shares are approximate.", "A shell's centre is the mean energy of the middle 80% of its filled states, over all its element's atoms, and its marks are the means around their 10% and 90% points. Its count includes its share of the bonds, so a formally empty shell has one too.", "Energies are from the Fermi level, and states are counted down to −17 eV. A shell may have gaps between its marks, so its centre is a mean and needn't be a level. Weight in a distant band can pull a mark far out, and the centre too.", "Densities of states are of both spins, and are converged to about 5%, except beside narrow peaks and in dips. Those at the Fermi level are averaged over about 0.1 eV, so beside a steep edge they take in its tail.", "The rest of the states lies in shells that aren't named, such as most elements' outer s, or in no orbital, as between the atoms. Most metals' empty p shells aren't projected on, so their neighbours' counts and shares take in part of that weight.", "The empty d shell of Ba is projected on for the shares, and not for the counts.", "The d shell of Ba is wide enough to take in part of the neighbours' states, so its weight at the Fermi level can be too high.", "These states are calculated without spin–orbit coupling, which would split Ba 5p and Sb 5p."], "values": {"filled_shells": {"Ba 5p": {"electrons_per_atom": 6.0, "centre_eV": -14.63, "lower_mark_eV": -15.0, "upper_mark_eV": -14.2}, "Sb 5s": {"electrons_per_atom": 1.8, "centre_eV": -8.94, "lower_mark_eV": -9.1, "upper_mark_eV": -8.8}, "Sb 5p": {"electrons_per_atom": 5.0, "centre_eV": -2.17, "lower_mark_eV": -2.9, "upper_mark_eV": -1.6}}, "states_at_the_fermi_level_per_eV_per_atom": 0.45, "mean_states_per_eV_per_atom_in_ranges_from_the_fermi_level": {"−1.5 to 0 eV": 0.25, "−0.3 to 0 eV": 0.45, "0 to 0.3 eV": 0.67, "0 to 1.5 eV": 1.0}, "shares_at_the_fermi_level_percent": {"Ba 5d": 83, "Sb 5p": 3, "the rest": 13}, "states_at_the_fermi_level_per_eV_per_atom_of_its_element": {"Ba 5d": 0.56, "Sb 5s": 0.007, "Sb 5p": 0.043}}, "structure": {"cell": {"a": 5.195, "c": 18.937}, "sites": [["Ba", "4c", 0, 0.5, 0], ["Ba", "4e", 0, 0, 0.1803], ["Sb", "4e", 0, 0, 0.3661]], "relaxed_in": "r²SCAN+rVV10", "starting_structure": "a calculated one from the Materials Project"}, "ground_state": {"method": "r²SCAN+rVV10", "program": "our DFT code", "energy_above_hull_meV_per_atom": 22, "magnetic_order": "none"}, "notes_on_the_results": {"notes": ["Within 1.5 eV of the Fermi level the density of states, per eV and atom and averaged over about 0.1 eV, is highest (1.55) at +0.55 eV. It stays above half of that from +0.18 to +1.38 eV. Within 1.5 eV of the Fermi level it is lowest (0.13) at −0.95 eV."]}, "run_times": {"this_property": ["Our DFT code, r²SCAN+rVV10 single point with density of states, 2 runs (6 atoms, 7×7×7 k-mesh, 13×13×13 k-mesh for the density of states): 12 to 14 s each on 16 vCPUs (AMD EPYC).", "Of these, the runs added for the analysis of the shells used 3.2 vCPU-minutes.", "Of these, the runs added for the analysis of the Fermi level used 3.7 vCPU-minutes."]}}